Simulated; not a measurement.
{"property": "XPS core-level shifts at a defect", "host": "zinc-blende AlAs", "formula": "AlAs", "space_group": "F-43m", "defect": "C on a site of As next to a vacancy of As", "symbol": "C_As–v_As(+2)", "charge": 2, "series": ["Core-level shifts of C in zinc-blende AlAs", "Core-level shifts of the host's atoms around a guest on a site of As next to a vacancy of As in zinc-blende AlAs"], "method": "Every value is calculated by DFT, and not measured, in the plane-wave PAW program VASP 6.6.1. The cell has 216 sites, on a lattice from r²SCAN in our DFT code, with one mean-value k-point, a cutoff of 410 eV and the PAW files Al_GW, As_GW and C. The start is the lowest state of this charge in an earlier search of many sites, shapes and spins, in r²SCAN and HSE06. Its relaxation is in the meta-GGA r²SCAN, as a closed shell. That state's bonds, charges and core levels are used to choose at most three atoms, within 5.5 Å of the defect. On that structure, r²SCAN, the screened hybrid HSE06 and the GGA PBEsol give each one's binding energy as the difference of two total energies (ΔSCF), without and with a whole core hole. Its electron leaves the cell, the valence electrons relax, and the atoms and the other core electrons are held. The hole has no spin, and there is no spin–orbit coupling. Such an energy holds a constant of the PAW file, so only its shift is given, from a reference in the same supercell. Our own code aligns each cell with the perfect one by its far atoms' core levels, and takes out the potential of a charged defect's images, as Kumagai and Oba's point charges (Phys. Rev. B 89, 195205) in the crystal's calculated static permittivity. Bader charges are from critic2, with the smooth valence density summed in the whole density's basins, so they can differ from all-electron ones. The warm-ups start from neutral atoms' density, which in a charged cell draws a harmless warning from VASP's mixer (BRMIX).", "definitions": "A positive shift is to a higher binding energy. It's that between two peaks of one sample, with one Fermi level, in the limit of few defects. A defect that moves the Fermi level also moves all the peaks together, which isn't counted. A charged defect's own potential is counted, with no screening by free carriers or by a nearby defect of the other sign. The initial-state part is from the Kohn–Sham core level in the ground state, and the screening part is the rest, which is negative where the electrons screen the hole better than at the reference. The final state is the one that an SCF with a closed shell reached, and there are no satellites, widths or intensities. Few atoms lie beside a dilute defect, so a shift doesn't show that its peak could be seen. A small v is a vacancy.", "lab_check": "This method missed its lab check, whose mark was a mean miss of 25%. On 36 shifts of a host's atom with one or two known bonds changed, r²SCAN's mean miss was 0.63 eV, or 56% of the measured shifts' mean size (59% in HSE06 and 52% in PBEsol). Of the 34 that were measured at 0.3 eV or more, it gave 33 the right sign and 1 almost no shift, but it gave the smaller shift of Si–H in silicon the wrong sign. All are lines of O, C, Si, Ge or As, so no metal's line was checked, and none was measured at a lone defect in a bulk crystal. They are of the same bond at a surface, at an interface or in a film, where its strain, screening and charge differ. Our shift was too large in 13 of the 14 where our defect was charged (mostly O–H), and too small in 15 of the 22 where it was neutral. On 6 shifts between two forms of a guest, mostly in heavily doped or implanted samples, r²SCAN's mean miss was 2.55 eV (89%), with every sign right. Most of that miss is from two shifts in SiO₂ between forms of opposite charge, which it made about 2.5 times too large.", "known_error": "In our tests in r²SCAN, a cell about twice as large moved 35 shifts at 16 charged defects by a mean 0.02 eV (1.5% of their mean size) and at most 0.08, and 12 shifts at 6 neutral ones by a mean 0.04 eV (6%) and at most 0.15, at a deep defect in silicon. A cutoff of 600 eV with harder PAW files for the light elements moved 20 shifts by a mean 0.01 eV (0.7%). Like atoms' core levels in the perfect cells differ by up to 0.04 eV, and mostly by under 0.01, so a shift of under 0.1 eV means little. Searching 61 defects again, with three times the random moves, found a lower state at 7 of their 183 stable charges (4%).", "notes": ["With one k-point, atoms that should be alike beside a deep defect in silicon can differ in their places and shifts, and the most shifted of them is the one given. This host has shown the same error.", "In our tests on a few gas molecules, the frozen core of this PAW file for Al put two Al 2p shifts a mean 0.15 eV (12%) off all-electron ΔSCF's in PySCF.", "This PAW file for As freezes the shallow 3d shell that holds the hole, which can put its shifts off, above all beside O or F. "], "lines": [{"line": "C 1s", "atom": "C1", "which": "the defect's own C", "neighbours_in_r²SCAN": "4 Al at 1.95 to 2.05 Å", "Bader_charge_in_r²SCAN_e": -2.79, "against": "the line of C_As(-1) in the same crystal", "shift_eV": {"r²SCAN": 0.99, "HSE06": 1.0, "PBEsol": 0.93}, "agreement_between_methods": "The three methods agree on the sign. They span 0.07 eV, or 7% of their mean size.", "parts_in_r²SCAN_eV": {"initial_state": 0.99, "screening": 0.0}, "alignment_and_images_included_in_r²SCAN_eV": 0.63, "reference_sites_in_r²SCAN": [{"neighbours": "4 Al at 2.01 to 2.02 Å", "Bader_charge_e": -2.78}]}, {"line": "Al 2p", "atom": "Al2", "which": "the Al whose bonds the defect changes most, or one of several such, which is on or near a site of its own, 1.9 Å from the nearest part of the defect", "neighbours_in_r²SCAN": "1 C at 1.95 Å and 2 As at 2.46 Å", "Bader_charge_in_r²SCAN_e": 1.99, "against": "the line of Al in the perfect crystal", "shift_eV": {"r²SCAN": 1.06, "HSE06": 1.12, "PBEsol": 1.01}, "agreement_between_methods": "The three methods agree on the sign. They span 0.11 eV, or 10% of their mean size.", "parts_in_r²SCAN_eV": {"initial_state": 0.92, "screening": 0.14}, "alignment_and_images_included_in_r²SCAN_eV": 0.37, "reference_sites_in_r²SCAN": [{"neighbours": "4 As at 2.46 Å", "Bader_charge_e": 1.99}]}, {"line": "As 3d", "atom": "As20", "which": "of the As at and around the defect, the one with the largest initial-state shift, which is on or near a site of its own, 4.1 Å from the nearest part of the defect", "neighbours_in_r²SCAN": "4 Al at 2.39 to 2.50 Å", "Bader_charge_in_r²SCAN_e": -1.99, "against": "the line of As in the perfect crystal", "shift_eV": {"r²SCAN": 0.78, "HSE06": 0.78, "PBEsol": 0.72}, "agreement_between_methods": "The three methods agree on the sign. They span 0.06 eV, or 8% of their mean size.", "parts_in_r²SCAN_eV": {"initial_state": 0.8, "screening": -0.02}, "alignment_and_images_included_in_r²SCAN_eV": 0.34, "reference_sites_in_r²SCAN": [{"neighbours": "4 Al at 2.46 Å", "Bader_charge_e": -1.99}]}], "structure_in_r²SCAN": {"shape": "One C lies on a 4-fold site of As, with 4 Al at 1.95 to 2.05 Å. A 4-fold site of As is empty, 4.13 Å from the C.", "largest_force_eV_per_Å": 0.02, "triplet_above_the_closed_shell_at_this_structure_and_k_point_eV": 1.25, "nearest_and_most_shifted_atoms": {"columns": "atom, x, y and z (Å from the defect's middle), Bader charge (e), and initial-state shift (eV; Al 2p, As 3d and C 1s) from its own site in the perfect crystal, or for one of the defect's own atoms from its reference", "rows": ["C1 1.459 -1.459 0.012 -2.79 +0.99", "Al2 0.526 -0.526 1.442 +1.99 +0.92", "Al3 2.615 -0.254 -1.133 +2.06 +0.51", "Al4 0.254 -2.615 -1.133 +2.06 +0.51", "Al5 2.656 -2.655 1.165 +2.06 +0.33", "Al6 -3.187 -0.303 -1.762 +1.88 +1.15", "Al7 0.303 3.187 -1.762 +1.88 +1.15", "Al8 -3.229 3.230 1.743 +1.89 +1.20", "As9 4.160 -1.413 2.755 -1.98 +0.30", "As10 1.414 -4.160 2.755 -1.98 +0.30", "As11 4.193 -4.192 -0.018 -1.98 +0.25", "As12 1.373 -4.147 -2.773 -1.97 +0.29", "As13 4.148 -1.372 -2.773 -1.97 +0.29", "As14 4.171 1.367 -0.033 -1.98 +0.37", "As15 -1.367 -4.171 -0.033 -1.98 +0.37", "As16 -1.325 -1.416 -2.758 -1.96 +0.73", "As17 -4.319 1.495 -2.870 -1.99 +0.79", "As18 -4.319 1.415 2.848 -1.99 +0.80", "As19 -1.415 4.320 2.848 -1.99 +0.79", "As20 -4.338 4.338 -0.059 -1.99 +0.80"]}, "references": {"C_As(-1)": "One C lies on a 4-fold site of As, with 4 Al at 2.01 to 2.02 Å."}, "primitive_cell_Å": ["2.8394 -2.8394 0.0000", "-2.8394 0.0000 -2.8393", "2.8394 2.8394 0.0000"], "supercell_matrix": [[-3, -6, -3], [-3, 0, 3], [-3, 0, -3]], "nearest_image_Å": 17}, "run_times": ["r²SCAN relaxation in VASP, with core levels and a triplet's single point, 2 runs (215 to 216 atoms): 1,428 to 1,531 s each on 16 vCPUs (AMD EPYC).", "r²SCAN relaxation of the perfect cell in VASP, with core levels (216 atoms): 523 s on 16 vCPUs (AMD EPYC).", "r²SCAN single point in VASP, and its Bader charges in critic2, 3 runs (215 to 216 atoms): 444 to 734 s each on 16 vCPUs (AMD EPYC).", "r²SCAN single points without a core hole and with each, in VASP, from a semilocal warm-up, 4 runs (215 to 216 atoms): 763 to 3,088 s each on 16 vCPUs (AMD EPYC, Intel Xeon).", "HSE06 single point without a core hole, in VASP, from a semilocal warm-up, 3 runs (215 to 216 atoms): 1,238 to 2,268 s each on 16 vCPUs (AMD EPYC, Intel Xeon).", "HSE06 single point with a core hole, in VASP, from a semilocal warm-up, 6 runs (215 to 216 atoms): 1,483 to 2,561 s each on 16 vCPUs (AMD EPYC, Intel Xeon).", "PBEsol single points without a core hole and with each, in VASP, from a semilocal warm-up, 4 runs (215 to 216 atoms): 350 to 1,098 s each on 16 vCPUs (AMD EPYC, Intel Xeon).", "PBEsol single point without a core hole, in VASP, from a semilocal warm-up (216 atoms): 235 s on 16 vCPUs (AMD EPYC)."]}